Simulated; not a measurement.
{"fragment": "Cu(P(CH3)3)(acac)", "formula": "CuPC8H16O2", "covered_by": "C2H5*, 10 in the cell, or 5.5 a nm²", "abbreviations": {"acac": "acetylacetonate, C5H7O2"}, "face": "θ-CuAl₂(001)", "about": "Part of a network of reactions for the thermal atomic layer deposition of CuAl2 on itself. The slab was cut from the crystal at rev-vdW-DF2's lattice (a = 6.044, c = 4.870 Å), and is 7.1 Å thick, with its lowest 55% of atoms held and Al outermost. In rev-vdW-DF2 it had the lowest surface energy of 29 endings of 9 low-index faces that aren't polar, each in its smallest cell, at chemical potentials midway between those of the film's equilibria with its two neighbouring solids. In rev-vdW-DF2's tests of this slab with Cl, CO and an adatom, a finer k-mesh than the energies' moved an energy of adsorption by up to 0.07 eV (5.8%), a wider cell (where the site was the same) by 0.02 eV (1.8%), and more held layers by 0.10 eV (8.0%), where the percentages are of those energies' mean size. The film is taken to be this form of the crystal, though it may grow in another, or be amorphous.", "method": "Plane-wave PAW DFT in our DFT code. rev-vdW-DF2 made the structures and vibrations, from starts that learned potentials proposed, and r²SCAN+rVV10, optB88-vdW and RPBE are single points on those structures. optB88-vdW is close kin to rev-vdW-DF2, so their agreement shows little. RPBE has no dispersion, so it binds large fragments too weakly, to the slab and to each other. A star marks what is adsorbed. Energies are electronic, with no zero-point energy unless they say so. PET-MAD ran with D3 dispersion. The slab is Al80Cu30, with its lowest 60 atoms held, in a cell of 1.83 nm² by 30 Å, with a dipole correction. Its k-mesh is 2×2 shifted for structures and 3×3 for energies, which are extrapolated from a Gaussian smearing of 0.2 eV. Each energy had a search for lower electronic states. rev-vdW-DF2's also tested for a magnet, and the other methods have spin only where it found one. In a bond or a structure the slab's atoms are marked (s) and the layer's (l), and z is from the slab's highest atom under the layer alone. Atoms count as bonded within 1.22 times the sum of their covalent radii plus 0.1 Å, and hollows of different stacking aren't told apart. Wavenumbers are with the slab held still, so by the reduced mass the stretch of a bond to one of its atoms is too low, by up to about half where that atom is much the lighter. The layer is held still too, so the stretch of a heavy atom's bond to one of its light atoms can be several times too low. The layer's copies are spectators, and whatever the equation names is added to them. Every structure has that same count, which stay whole on the slab but are arranged anew, and its energy is taken against the layer alone, as its own search arranged it, which needn't be the lowest way. What is added can squeeze the spectators into the rest of a small cell, which can cost more than on a wide face at this coverage. Only a metal atom that is added, bare or in a complex, may bond to spectators, and not if one of its ligands is their like. Any other bond to one counts as another species, and so as another step. Whether such a layer would form, or last at a process's temperature, isn't tested here.", "the_layer_alone_in_rev-vdW-DF2": {"copies_by_their_bonds": {"C to 1 Al": 10}, "it_rebuilds_the_face": "It moves atoms of the slab by up to about 1.0 Å."}, "known_errors": ["Against 9 binding energies of H, O and small molecules on Ru, Rh and Ir, derived from measurements, the mean absolute error was 0.33 eV (29% of the mean size) in rev-vdW-DF2, 0.49 (43%) in r²SCAN+rVV10, 0.33 (29%) in optB88-vdW and 0.29 (25%) in RPBE. In rev-vdW-DF2, all of them were too strong. RPBE's error is mostly that of NH₃ and two alkanes, which it binds too weakly or not at all. In rev-vdW-DF2, 7 differences between them of over 0.2 eV (0.61 on average) were 25% off, and 100% had the right sign. So rev-vdW-DF2 missed our pass mark (0.2 eV and 25%, with differences under 50% off and 85% right in sign). Trends between faces are barely tested. No measured case had a halogen, a precursor or a large ligand, or was on Mo or a compound.", "In all 26 whole reactions that were checked against tabulated enthalpies (of metal halides, carbonyls and RuO₄), all four methods put the way from the gaseous precursor to the film too far uphill, by a mean 1.6 to 1.9 eV a molecule (47% to 57% of the mean size). Their spread doesn't show this error, and how it's shared among the steps is unknown.", "That check is of clean faces. Among spectators only two values were checked, water's binding among O on Ru and CO's barrier to burning among O on Rh (with 0.44 of a layer, against the measured 0.5), and the mean absolute error was 0.18 eV (20% of the mean size) in rev-vdW-DF2, 0.33 (37%) in r²SCAN+rVV10, 0.18 (21%) in optB88-vdW and 0.27 (30%) in RPBE. These are too few for a pass.", "A lower arrangement may exist. A fragment that is no step's reactant has seldom had such a start.", "Of 161 random states and tops on covered faces, a search twice as long from another seed found one lower by over 0.1 eV for 29 (18%), by 1.12 eV at most, and only a higher one for 25. It found one for 1 of the 2 that had none.", "In 14 random cases with no spin in the narrower cells, VASP's r²SCAN+rVV10 gave the saddles' heights over their two ends within 0.008 eV of this program's on average (1.0% of their mean size), and 0.04 eV at worst."], "search": "The learned potential PET-MAD relaxed 112 starts, and then 96 changes to the lowest. The starts brought the free molecule down onto the layer or into a hole in it, or took its poses from the clean face, so a lower form may lie behind a barrier. One more had DFT's state on the clean face, held while the spectators settled. Some were set aside, as it broke up (26 starts); one of the slab's atoms left its site (8 starts); two spectators came within bonding distance (2 starts). Another learned potential relaxed the lowest again. DFT relaxed 5 of the proposed structures.", "reaction": "Cu(P(CH3)3)(acac)(g) → Cu(P(CH3)3)(acac)*", "its_energy_eV": {"covered": {"rev-vdW-DF2": -0.8, "r²SCAN+rVV10": -0.81, "optB88-vdW": -1.11, "RPBE": 0.45, "range": "1.56 eV, 197% of their mean size (0.31 eV without RPBE)", "signs": "differ, but only by RPBE's"}, "clean": {"rev-vdW-DF2": -3.72, "r²SCAN+rVV10": -3.98, "optB88-vdW": -3.98, "RPBE": -1.76}}, "rise_from_the_clean_face_eV": {"rev-vdW-DF2": 2.92, "r²SCAN+rVV10": 3.16, "optB88-vdW": 2.87, "RPBE": 2.21, "range": "0.95 eV, 34% of their mean size (0.29 eV without RPBE)", "signs": "agree"}, "in_rev-vdW-DF2": {"bonded": "it lies clear of the slab", "bonded_on_the_clean_face": "Cu to 3 Al; O to 1 Al; C to 1 Al; O to 2 Al", "bonds_to_the_slab_Å": "none, and the nearest contact is 4.54 Å", "own_bonds_Å": {"C2–C6": 1.51, "Cu1–O7": 2.01, "C6–O7": 1.28, "C6–C8": 1.41, "C8–C10": 1.41, "C10–C11": 1.51, "Cu1–O15": 1.92, "C10–O15": 1.28, "Cu1–P20": 2.12, "C16–P20": 1.84, "P20–C21": 1.83, "P20–C25": 1.83}, "bader_charge_e": 0.04, "bader_charges_e": {"Cu1": 0.53, "C2": 0.01, "C6": 0.79, "O7": -1.15, "C8": -0.08, "C10": 0.77, "C11": 0.01, "O15": -1.15, "C16": -0.52, "P20": 1.58, "C21": -0.53, "C25": -0.53}, "work_function_eV": {"the_layer_alone": 4.19, "with_it": 4.01}, "wavenumbers_cm-1": "13 28 34 38 49 55 58 61 72 113 123 128 138 155 165 168 189 197 214 216 221 236 250 253 268 361 401 430 541 550 642 653 655 708 709 765 768 828 830 917 920 930 933 938 998 1001 1004 1014 1181 1242 1266 1267 1288 1337 1341 1395 1396 1406 1407 1411 1415 1416 1418 1423 1428 1446 1503 1546 2933 2936 2938 2944 2947 2998 3005 3020 3022 3026 3028 3036 3040 3040 3041 3095", "to_the_nearest_spectators_Å": ["H24–H(l) 2.08", "H26–H(l) 2.37", "O7–H(l) 2.42"], "structure_Å": "Cu1 0.00 0.00 5.74; C2 -0.51 4.23 5.27; H3 0.19 5.02 4.96; H4 -0.97 4.52 6.23; H5 -1.33 4.16 4.54; C6 0.15 2.88 5.42; O7 -0.64 1.90 5.65; C8 1.55 2.79 5.30; H9 2.09 3.72 5.12; C10 2.32 1.62 5.43; C11 3.83 1.73 5.40; H12 4.22 1.44 6.39; H13 4.24 1.02 4.67; H14 4.17 2.74 5.16; O15 1.86 0.43 5.60; C16 -2.05 -1.66 7.75; H17 -2.90 -2.36 7.83; H18 -2.35 -0.69 8.16; H19 -1.22 -2.04 8.35; P20 -1.52 -1.46 6.01; C21 -1.28 -3.20 5.48; H22 -2.18 -3.80 5.69; H23 -0.42 -3.63 6.01; H24 -1.07 -3.23 4.40; C25 -3.09 -1.01 5.18; H26 -2.93 -0.95 4.09; H27 -3.88 -1.75 5.38; H28 -3.41 -0.02 5.53; H(l) -0.53 -3.26 2.39; H(l) -2.38 -2.26 2.19; H(l) -1.53 1.59 3.42"}, "notes": ["Cu(P(CH3)3)(acac)* is bound differently on the clean face (Cu to 3 Al; O to 1 Al; C to 1 Al; O to 2 Al), so the two faces' values are of unlike states."], "doubts": ["Some of these results are doubtful; see the notes after them."], "notes_on_the_results": {"doubts": ["Cu(P(CH3)3)(acac)*, with the layer, moves an atom of the slab by about 1.0 Å, so it doesn't simply lie on the face as that was cut.", "In rev-vdW-DF2 2 of 5 starts of Cu(P(CH3)3)(acac)* didn't stay as they were. The lowest of those became Cu(P(CH3)3)* + acac*, 0.58 eV above the given state, which may be short-lived.", "On PET-MAD 32 of 112 starts of Cu(P(CH3)3)(acac)* broke up, so it may split where it reaches the slab, as most of those starts put it in a ready hole in the layer. Its state is only the lowest that stayed whole."]}, "run_times": ["a search for a fragment's layers with the learned potential PET-MAD (250 atoms): 13,438 s on 16 vCPUs (AMD EPYC).", "anneals by molecular dynamics, and relaxations with a learned potential, and not DFT (180 atoms): 145 s on one shared H100.", "relaxations with a learned potential, and not DFT, 2 runs (180 to 208 atoms): 3 s each on one shared H100.", "rev-vdW-DF2 relaxation of a slab in our DFT code, 9 runs (180 to 208 atoms): 148 to 1,100 s each on 16 vCPUs (AMD EPYC, Intel Xeon).", "rev-vdW-DF2 single point on a slab in our DFT code, with a search for lower electronic states, 5 runs (180 atoms): 55 to 432 s each on 16 vCPUs (AMD EPYC).", "a search for a fragment's poses with the learned potential PET-MAD (138 atoms): 2,880 s on 16 vCPUs (AMD EPYC).", "a search for a fragment's poses among spectators with the learned potential PET-MAD (208 atoms): 9,232 s on 16 vCPUs (Intel Xeon).", "a search for spectators' places around a held fragment with the learned potential PET-MAD (208 atoms): 734 s on 16 vCPUs (Intel Xeon).", "r²SCAN+rVV10 single point on a slab in our DFT code, with a search for lower electronic states, 2 runs (180 atoms): 336 to 367 s each on 16 vCPUs (AMD EPYC).", "optB88-vdW single point on a slab in our DFT code, with a search for lower electronic states, 2 runs (180 atoms): 122 to 128 s each on 16 vCPUs (AMD EPYC, Intel Xeon).", "RPBE single point on a slab in our DFT code, with a search for lower electronic states, 2 runs (180 atoms): 111 to 129 s each on 16 vCPUs (AMD EPYC).", "rev-vdW-DF2 single point on a slab in our DFT code, with a search for lower electronic states, 2 runs (208 atoms): 175 to 371 s each on 32 vCPUs (AMD EPYC, Intel Xeon).", "rev-vdW-DF2 force constants of an adsorbate by finite differences in our DFT code, 5 runs (208 atoms): 1,166 to 3,376 s each on 16 vCPUs (AMD EPYC, Intel Xeon).", "r²SCAN+rVV10 single point on a slab in our DFT code, with a search for lower electronic states, 2 runs (208 atoms): 175 to 487 s each on 32 vCPUs (AMD EPYC, Intel Xeon).", "optB88-vdW single point on a slab in our DFT code, with a search for lower electronic states, 2 runs (208 atoms): 51 to 73 s each on 32 vCPUs (AMD EPYC).", "RPBE single point on a slab in our DFT code, with a search for lower electronic states, 2 runs (208 atoms): 71 to 79 s each on 32 vCPUs (AMD EPYC, Intel Xeon).", "rev-vdW-DF2 relaxation with a molecule's height held in our DFT code, with the learned potential PET-MAD choosing the steps, 2 runs (208 atoms): 548 to 758 s each on 16 vCPUs (AMD EPYC, Intel Xeon)."]}